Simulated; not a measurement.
{"material": "amorphous SiO₂/largely crystalline HfO₂ with an oxide layer of 75% Ce and 25% Lu", "family": "dipole layers between amorphous silica and largely crystalline hafnia", "design": {"dopant": "Lu", "codopant": "Ce", "share": 75}, "added_cations_1e14_per_cm2": {"Ce": 5.44, "Lu": 1.81}, "method": "Learned potentials made this structure. NEP89 quenched the two films, and PET-MAD relaxed them, and then, with every mass set to 25 u, melted the middle of the stack at 5000 K, held it at 3200 K for 4.5 ps, cooled it to 1400 K in 9 ps and then to 100 K, and relaxed it. r²SCAN at 500 eV (PAW, Γ point, dipole correction) then relaxed it for up to 12 steps, towards 0.12 eV/Å. Atoms tagged 0 stayed where the potentials put them, and those tagged 2 moved as one body. The undoped stacks' and crystalline oxides' values were calculated beforehand in the DFT code, with the same PAW files. A threshold shift is the vacuum step of a blank, which is the same stack with a layer of HfO₂, less this stack's.", "check_against_measurements": "This method missed its check: for six elements, differences between mean shifts were 0.32 V off, where 0.25 was allowed and predicting no change gives 0.44. That supports a large change's direction, and not its size. The other quantities are unchecked. No measured shift was compared for Ce. No measured shift was compared for Lu.", "limits": "There is no silicon channel, gate metal or fixed charge, and the layer was put at the interface by hand. The potentials have no explicit long-range electrostatics. PET-MAD's energies favour large dipoles more than r²SCAN's do, so it probably exaggerates differences between layers. The slab's free faces can set its gap. The melt's height is fixed by an assumed volume for each oxide, which the added thickness mostly repeats.", "note": "This is one small glass. Its step scatters from glass to glass by 0.6 to 1.2 V, depending on the layer, so only the mean of many is a prediction. A state's shares are as the DFT code divides it among the atoms, and another division would give other shares.", "zero_of_the_shifts": "The blank only adds HfO₂ to HfO₂, which should shift nothing, yet its vacuum step lies 0.26 ± 0.05 V from that of the stack with no layer, for an unknown cause. So the zero of these shifts is unsure by about that much, and those from the blank were mostly more negative than the measured ones.", "threshold_shift_of_all_cells_V": {"mean": -0.427, "standard_error": 0.062, "cells": 127, "mean_from_the_stack_with_no_layer": -0.159}, "r2SCAN": {"vacuum_step_hafnia_less_silica_eV": -1.861, "slab_gap_eV": 1.824, "highest_filled_state_shares": {"Si": 0.0, "O": 0.94, "Hf": 0.05, "Ce": 0.0, "Lu": 0.0}, "lowest_empty_state_shares": {"Si": 0.0, "O": 0.03, "Hf": 0.0, "Ce": 0.97, "Lu": 0.0}, "threshold_shift_V": 0.701, "largest_force_left_eV_per_angstrom": 1.131, "dopants": {"Ce": {"effective_coordination_number": 4.96, "oxygen_bond_angstrom": 2.225, "share_of_its_oxygens_on_Si": 0.4, "share_of_its_oxygens_on_Hf": 0.63}, "Lu": {"effective_coordination_number": 5.74, "oxygen_bond_angstrom": 2.273, "share_of_its_oxygens_on_Si": 0.25, "share_of_its_oxygens_on_Hf": 0.75}}, "Si_O_Si_bridges": 42, "oxygens_on_one_Si": 12, "O_O_bonds": 0}, "structure_from_the_learned_potentials": {"cell_angstrom": [10.5, 10.5, 30.0], "elements": "Si Si O O Si O Si O Si Si O O O O O O Si O O Si O O Si O O O O O Si O O O O Si O O Si Si O O Si O Si Si O O Si Si O O O O O O Si O O O O O O O Si O O Si O Si Si O O Si O O O O O O Hf O Hf O O O Hf O O O O O O O Hf O O Hf O O O Hf O Hf Hf Hf Hf O Hf O Hf Hf O Hf O O O O O Hf O O Hf Hf O O Hf Hf O O O O O O O O O Hf Hf O O O Hf O Hf Hf O O O O Ce O O Ce Ce O Ce O Lu O O Lu O O O Ce Ce O O", "tags": "01010000111000011101111001001111111001100001110001010110001110011110111022211112211121111122122211112122122121122121211221212111121112221121111211111111111111111111111", "positions_angstrom": [[4.026, 0.804, 6.276], [8.813, 4.694, 10.565], [7.85, 9.579, 5.43], [8.117, 5.984, 9.904], [6.425, 9.243, 6.188], [7.815, 1.216, 8.644], [9.622, 6.257, 6.106], [5.628, 2.714, 8.924], [4.88, 7.662, 10.888], [2.644, 2.684, 10.872], [3.385, 3.96, 10.193], [0.784, 2.546, 5.586], [5.471, 4.987, 5.637], [0.204, 5.222, 5.405], [9.85, 6.064, 7.724], [6.064, 7.615, 9.788], [6.992, 2.16, 9.721], [1.771, 8.052, 11.361], [6.724, 6.075, 7.698], [6.663, 6.213, 9.282], [1.496, 2.755, 12.005], [3.964, 1.998, 11.577], [2.202, 8.678, 15.111], [9.876, 7.841, 5.759], [8.093, 5.905, 5.596], [4.181, 9.131, 10.794], [2.8, 4.302, 5.525], [1.184, 4.244, 7.598], [9.078, 6.632, 12.93], [6.697, 1.29, 11.072], [1.444, 6.362, 9.271], [2.146, 1.881, 9.549], [8.554, 2.678, 16.564], [4.676, 4.024, 9.224], [5.712, 5.061, 9.874], [3.598, 0.368, 7.81], [8.024, 10.09, 8.554], [2.138, 6.595, 10.717], [5.437, 7.301, 12.346], [4.524, 2.376, 6.12], [1.084, 0.961, 5.889], [5.212, 10.276, 5.804], [9.383, 9.387, 6.0], [8.724, 9.289, 11.52], [7.424, 1.283, 13.776], [1.333, 7.735, 16.147], [1.238, 4.073, 5.986], [2.177, 0.593, 8.599], [4.113, 4.438, 7.777], [1.929, 9.856, 9.593], [6.049, 7.687, 5.79], [3.716, 6.645, 10.421], [2.629, 0.649, 5.408], [8.318, 9.452, 9.977], [6.715, 0.568, 12.527], [6.734, 9.429, 7.79], [9.28, 9.691, 7.605], [1.032, 0.646, 7.476], [7.933, 3.367, 10.281], [10.23, 4.462, 9.816], [1.69, 5.5, 11.771], [10.432, 10.447, 5.307], [4.257, 4.004, 6.22], [7.372, 9.565, 12.411], [0.328, 2.611, 14.562], [2.59, 9.373, 10.975], [9.801, 10.406, 11.949], [0.467, 5.274, 8.618], [3.796, 0.92, 12.755], [9.133, 7.762, 11.782], [2.544, 10.485, 12.189], [6.55, 6.152, 6.103], [5.444, 9.773, 23.881], [7.909, 8.354, 22.538], [2.894, 9.897, 23.994], [8.959, 0.376, 18.128], [0.92, 6.477, 20.27], [0.096, 1.069, 21.96], [4.399, 10.103, 17.192], [10.417, 9.924, 24.037], [9.745, 1.35, 23.684], [3.641, 6.616, 20.002], [0.158, 8.267, 21.996], [5.352, 5.067, 21.845], [9.512, 4.687, 23.551], [5.889, 3.111, 19.538], [0.928, 2.872, 20.375], [2.616, 9.989, 16.103], [0.141, 4.957, 15.696], [9.021, 5.129, 12.149], [3.005, 6.554, 23.922], [7.933, 4.502, 22.367], [4.556, 4.756, 19.914], [0.509, 3.013, 23.831], [8.378, 6.38, 24.012], [6.665, 9.958, 22.311], [6.1, 10.131, 20.381], [5.183, 0.132, 12.92], [5.45, 3.308, 16.317], [3.684, 3.086, 15.418], [5.473, 1.298, 22.075], [4.295, 8.519, 19.998], [4.148, 8.236, 23.432], [1.838, 3.009, 22.305], [7.416, 9.808, 18.826], [2.661, 8.263, 22.018], [1.55, 9.96, 22.388], [0.598, 1.638, 18.121], [4.2, 1.05, 23.685], [9.665, 7.965, 20.087], [10.404, 7.816, 18.219], [9.57, 8.029, 23.589], [0.318, 6.44, 23.893], [3.057, 4.521, 14.329], [2.739, 4.801, 22.077], [3.537, 1.266, 18.205], [5.726, 1.74, 24.693], [2.224, 2.863, 18.709], [3.335, 1.538, 14.166], [8.596, 2.96, 24.393], [6.874, 6.328, 22.494], [0.026, 3.185, 16.507], [7.984, 0.87, 22.963], [8.874, 6.192, 20.699], [4.268, 4.937, 23.586], [4.859, 1.32, 19.896], [7.744, 8.817, 16.798], [0.702, 9.941, 19.855], [0.5, 4.457, 18.3], [3.425, 3.014, 23.756], [0.253, 4.677, 22.005], [9.769, 0.164, 15.419], [10.475, 6.572, 13.747], [5.497, 6.766, 23.869], [2.678, 1.145, 22.164], [1.632, 6.464, 22.324], [10.022, 4.6, 20.069], [3.536, 2.9, 20.365], [5.957, 4.293, 24.373], [5.393, 8.097, 21.769], [9.91, 1.203, 19.825], [3.584, 10.267, 20.401], [6.822, 7.069, 17.548], [6.786, 2.807, 23.453], [3.548, 8.145, 14.45], [3.157, 4.65, 18.433], [5.434, 8.676, 18.307], [8.05, 6.97, 14.14], [0.949, 9.759, 17.72], [7.78, 7.892, 19.267], [5.57, 10.06, 15.637], [0.493, 0.701, 13.528], [6.992, 3.684, 17.735], [8.185, 5.716, 17.073], [5.736, 8.061, 14.297], [8.859, 3.001, 19.668], [1.994, 6.526, 18.42], [2.139, 2.966, 16.601], [8.698, 10.035, 20.474], [9.72, 6.834, 15.831], [2.852, 8.632, 18.358], [1.129, 9.301, 14.074], [5.625, 6.917, 15.964], [1.075, 4.579, 13.518], [7.834, 0.532, 15.847], [5.953, 5.568, 18.686], [6.044, 0.752, 18.072]]}, "structure_after_r2SCAN": {"cell_angstrom": [10.5, 10.5, 30.0], "elements": "Si Si O O Si O Si O Si Si O O O O O O Si O O Si O O Si O O O O O Si O O O O Si O O Si Si O O Si O Si Si O O Si Si O O O O O O Si O O O O O O O Si O O Si O Si Si O O Si O O O O O O Hf O Hf O O O Hf O O O O O O O Hf O O Hf O O O Hf O Hf Hf Hf Hf O Hf O Hf Hf O Hf O O O O O Hf O O Hf Hf O O Hf Hf O O O O O O O O O Hf Hf O O O Hf O Hf Hf O O O O Ce O O Ce Ce O Ce O Lu O O Lu O O O Ce Ce O O", "tags": "01010000111000011101111001001111111001100001110001010110001110011110111022211112211121111122122211112122122121122121211221212111121112221121111211111111111111111111111", "positions_angstrom": [[4.026, 0.804, 6.276], [8.802, 4.57, 10.474], [7.85, 9.579, 5.43], [8.123, 5.887, 9.861], [6.425, 9.243, 6.188], [7.815, 1.216, 8.644], [9.622, 6.257, 6.106], [5.628, 2.714, 8.924], [4.857, 7.658, 10.892], [2.596, 2.723, 10.882], [3.388, 3.948, 10.186], [0.784, 2.546, 5.586], [5.471, 4.987, 5.637], [0.204, 5.222, 5.405], [9.85, 6.064, 7.724], [6.121, 7.583, 9.885], [6.942, 2.098, 9.718], [1.781, 8.036, 11.339], [6.724, 6.075, 7.698], [6.664, 6.189, 9.284], [1.353, 2.859, 11.896], [3.806, 2.125, 11.806], [1.886, 8.24, 15.158], [9.876, 7.841, 5.759], [8.093, 5.905, 5.596], [4.183, 9.14, 10.806], [2.8, 4.302, 5.525], [1.184, 4.244, 7.598], [8.947, 6.415, 12.831], [6.559, 1.216, 11.04], [1.405, 6.304, 9.378], [2.177, 1.85, 9.586], [8.092, 1.908, 16.424], [4.676, 4.019, 9.216], [5.701, 5.052, 9.886], [3.598, 0.368, 7.81], [8.024, 10.09, 8.554], [2.173, 6.561, 10.775], [5.22, 7.253, 12.401], [4.524, 2.376, 6.12], [1.084, 0.961, 5.889], [5.212, 10.276, 5.804], [9.383, 9.387, 6.0], [8.583, 9.172, 11.53], [7.371, 1.046, 13.72], [0.817, 7.314, 15.974], [1.238, 4.073, 5.986], [2.177, 0.593, 8.599], [4.113, 4.438, 7.777], [1.932, 9.822, 9.552], [6.049, 7.687, 5.79], [3.718, 6.66, 10.341], [2.629, 0.649, 5.408], [8.333, 9.447, 9.977], [6.536, 0.455, 12.476], [6.734, 9.429, 7.79], [9.28, 9.691, 7.605], [1.032, 0.646, 7.476], [7.904, 3.263, 10.291], [10.225, 4.373, 9.754], [1.865, 5.531, 11.956], [10.432, 10.447, 5.307], [4.257, 4.004, 6.22], [7.16, 9.44, 12.304], [-0.275, 2.35, 14.258], [2.58, 9.362, 10.942], [9.701, 10.167, 12.118], [0.467, 5.274, 8.618], [3.601, 0.929, 12.858], [8.939, 7.62, 11.777], [2.438, 10.492, 12.129], [6.55, 6.152, 6.103], [4.496, 8.713, 23.726], [6.962, 7.294, 22.384], [1.946, 8.837, 23.839], [8.164, -0.486, 17.915], [0.154, 5.388, 20.075], [-0.848, 0.107, 21.814], [4.028, 9.459, 16.738], [9.469, 8.864, 23.882], [8.798, 0.29, 23.53], [2.974, 5.527, 19.676], [-0.786, 7.136, 21.861], [4.419, 4.022, 21.675], [8.565, 3.628, 23.397], [5.217, 2.09, 19.635], [0.116, 1.885, 20.221], [2.002, 9.57, 16.185], [-0.165, 4.691, 15.733], [9.018, 4.945, 12.062], [2.058, 5.494, 23.767], [6.986, 3.442, 22.213], [3.86, 3.704, 19.688], [-0.439, 1.953, 23.676], [7.431, 5.32, 23.857], [5.718, 8.898, 22.156], [5.331, 9.056, 20.174], [5.017, 0.203, 12.985], [4.944, 2.332, 16.404], [3.015, 2.662, 15.903], [4.526, 0.238, 21.921], [3.615, 7.532, 19.662], [3.201, 7.176, 23.278], [0.891, 1.949, 22.15], [6.669, 8.837, 18.558], [1.714, 7.203, 21.864], [0.602, 8.9, 22.233], [0.033, 0.368, 18.24], [3.253, -0.01, 23.53], [8.895, 6.993, 19.899], [9.747, 6.907, 18.052], [8.623, 6.969, 23.434], [-0.629, 5.38, 23.738], [2.534, 4.164, 14.846], [1.791, 3.741, 21.923], [2.962, 0.496, 17.964], [4.778, 0.68, 24.538], [1.417, 1.821, 18.546], [2.952, 1.302, 14.296], [7.648, 1.9, 24.238], [5.927, 5.268, 22.34], [-0.63, 2.847, 16.175], [7.037, -0.19, 22.808], [8.102, 5.191, 20.487], [3.32, 3.877, 23.432], [4.09, 0.338, 19.728], [7.238, 7.615, 16.523], [-0.044, 8.846, 20.042], [-0.075, 3.456, 18.189], [2.477, 1.954, 23.601], [-0.692, 3.628, 21.851], [9.615, -0.637, 15.278], [10.266, 6.356, 13.746], [4.549, 5.706, 23.714], [1.731, 0.085, 22.009], [0.684, 5.404, 22.169], [9.264, 3.648, 19.888], [2.734, 1.945, 20.149], [5.009, 3.233, 24.218], [4.443, 7.083, 21.592], [9.128, 0.169, 19.708], [2.79, 9.247, 20.026], [6.377, 5.856, 17.414], [5.838, 1.747, 23.299], [3.511, 7.898, 15.239], [2.643, 3.476, 17.924], [4.738, 7.898, 17.902], [7.792, 6.55, 13.975], [0.587, 8.808, 17.85], [7.006, 6.917, 19.078], [5.554, 9.547, 15.492], [0.457, 0.31, 13.718], [6.434, 2.488, 17.852], [7.84, 4.618, 17.192], [5.651, 7.333, 14.468], [8.105, 1.996, 19.504], [1.257, 5.407, 18.222], [1.181, 1.932, 16.419], [7.93, 8.999, 20.21], [9.24, 6.48, 15.81], [2.107, 7.412, 18.279], [1.273, 8.819, 13.8], [5.395, 5.712, 15.689], [0.892, 4.391, 13.443], [7.656, -0.11, 15.561], [5.356, 4.469, 18.544], [5.396, -0.071, 18.042]]}, "run_times": ["melt and quench of 2 cells with the learned potential PET-MAD, 64 runs (167 atoms): 2,022 to 11,481 s each on 4 vCPUs (AMD EPYC, Intel Xeon).", "r²SCAN relaxation, 128 runs (167 atoms): 419 to 11,751 s each on 16 vCPUs (AMD EPYC, Intel Xeon).", "HSE06 single point, 4 runs (167 atoms): 603 to 1,278 s each on 16 vCPUs (AMD EPYC, Intel Xeon)."]}